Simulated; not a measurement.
{"formula": "C11H13BrN2O", "space_group": "P2_1", "property": "relaxed structure and formation energy", "method": {"name": "r²SCAN+rVV10", "program": "dft", "known_error": "On molecular and organic crystals with hydrogen in our tests, none with a Hubbard U, it put 14 formation energies 0.1 eV per atom below their measured enthalpies, and made volumes 5% too small, on average. Its competing phases and elements may have used any of our builds. Put on one zero, their energies agreed within 0.13 meV per atom in nine of ten, but about one magnetic run in fifty ended in another state."}, "notes": ["The hull is built from a list of measured and predicted phases of these elements, in the same method. Most of those were relaxed by a learned potential and then loosely by DFT, which in a few left the potential's cell as it was.", "The formation energy leaves out zero-point energy, which matters with so much hydrogen, and in our tests those of compounds rich in N–H bonds lay 0.06 to 0.19 eV per atom below their measured enthalpies.", "The cohesive energy is relative to free atoms, and not to free molecules.", "An organic compound can lie far above the hull and still keep, since its bonds change only over high barriers.", "The groups are judged by their atoms' distances, and leave out bonds to metals.", "A label such as C1 counts that element's sites, in the structure's order.", "The formation energy is relative to graphite, H₂ molecules, O₂ molecules, N₂ molecules and solid Br₂.", "Our list of phases has no other structure of this formula, so none was compared.", "In a crystal of molecules, the gap in r²SCAN+rVV10 was typically 35 to 45% narrower than by G₀W₀ in our tests."], "structure": {"cell": {"a": 7.212, "b": 8.114, "c": 9.161, "beta": 91.28}, "sites": [["C", "2a", 0.0128, 0, 0.1292], ["C", "2a", 0.0775, 0.8346, 0.4357], ["C", "2a", 0.1039, 0.3828, 0.6365], ["C", "2a", 0.1114, 0.8766, 0.5817], ["C", "2a", 0.1416, 0.514, 0.989], ["C", "2a", 0.214, 0.7494, 0.3613], ["C", "2a", 0.2676, 0.4321, 0.8748], ["C", "2a", 0.2771, 0.8348, 0.6525], ["C", "2a", 0.382, 0.7079, 0.4295], ["C", "2a", 0.3987, 0.2998, 0.9291], ["C", "2a", 0.4113, 0.7522, 0.5742], ["H", "2a", 0.0246, 0.1148, 0.1927], ["H", "2a", 0.0061, 0.9438, 0.6405], ["H", "2a", 0.1505, 0.9584, 0.0991], ["H", "2a", 0.1197, 0.4343, 0.0831], ["H", "2a", 0.142, 0.507, 0.5986], ["H", "2a", 0.1831, 0.637, 0.0235], ["H", "2a", 0.1903, 0.7162, 0.248], ["H", "2a", 0.2136, 0.2995, 0.6002], ["H", "2a", 0.2055, 0.1376, 0.8693], ["H", "2a", 0.3032, 0.8637, 0.7665], ["H", "2a", 0.3471, 0.5252, 0.8158], ["H", "2a", 0.4007, 0.0452, 0.9561], ["H", "2a", 0.4868, 0.6411, 0.3706], ["O", "2a", 0.4498, 0.836, 0.0127], ["N", "2a", 0.0998, 0.3753, 0.7945], ["N", "2a", 0.3359, 0.1467, 0.9119], ["Br", "2a", 0.3615, 0.1949, 0.3294]], "relaxed_in": "r²SCAN+rVV10", "before_relaxation": {"source": "a measured one from the Crystallography Open Database", "space_group": "P2_1", "cell": {"a": 7.305, "b": 8.26, "c": 9.243, "beta": 92.18}, "sites": [["C", "2a", 0.0078, 0, 0.1307], ["C", "2a", 0.0793, 0.8362, 0.435], ["C", "2a", 0.1013, 0.3837, 0.637], ["C", "2a", 0.117, 0.8774, 0.5781], ["C", "2a", 0.1469, 0.5147, 0.9859], ["C", "2a", 0.2099, 0.7497, 0.3618], ["C", "2a", 0.2691, 0.4324, 0.8747], ["C", "2a", 0.2814, 0.8354, 0.6486], ["C", "2a", 0.3764, 0.705, 0.4293], ["C", "2a", 0.3976, 0.3021, 0.9307], ["C", "2a", 0.4085, 0.7524, 0.5716], ["H", "2a", 0.0283, 0.1, 0.1881], ["H", "2a", 0.0281, 0.9359, 0.6294], ["H", "2a", 0.1243, 0.9588, 0.0936], ["H", "2a", 0.1279, 0.4497, 0.074], ["H", "2a", 0.1317, 0.4955, 0.6078], ["H", "2a", 0.1824, 0.6274, 0.0102], ["H", "2a", 0.1854, 0.7204, 0.2636], ["H", "2a", 0.1982, 0.3113, 0.6023], ["H", "2a", 0.2276, 0.1354, 0.8721], ["H", "2a", 0.3054, 0.8634, 0.7472], ["H", "2a", 0.3355, 0.5146, 0.8171], ["H", "2a", 0.4033, 0.0703, 0.9449], ["H", "2a", 0.4646, 0.6442, 0.3793], ["O", "2a", 0.4522, 0.8383, 0.0118], ["N", "2a", 0.1006, 0.3754, 0.7949], ["N", "2a", 0.336, 0.1526, 0.914], ["Br", "2a", 0.3649, 0.1941, 0.3334]]}}, "values": {"formation_energy_eV_per_atom": -0.109, "energy_above_hull_meV_per_atom": 234, "cohesive_energy_eV_per_atom": 4.72, "band_gap_eV": 4.01, "gap_is_direct": false, "least_direct_gap_eV": 4.02, "density_g_per_cm3": 1.67, "volume_Å3_per_atom": 9.57, "magnetic_order": "none", "covalent_groups_of_non_metals_per_formula_unit": {"C11H13BrN2O": 1}, "dimensions_of_bonding": 0, "is_polar": true, "nearest_neighbours_Å": {"H–N": 1.01, "C–H": 1.08, "C–O": 1.24, "C–N": 1.33, "C–C": 1.39, "C–Br": 1.9}, "neighbours": {"C1 and C3": "2 H at 1.09 to 1.10 Å (106 to 110° apart), 1 N at 1.45 to 1.48 Å and 1 C at 1.50 to 1.54 Å (N–C–C 89 to 113°)", "C2": "3 C (1 at 1.39, 1 at 1.40 and 1 at 1.50 Å)", "C4, C6, C8 and C9": "1 H at 1.08 to 1.09 Å and 2 C at 1.39 to 1.40 Å (C–C–C 119 to 121°)", "C5": "2 H at 1.09 Å (111° apart) and 2 C at 1.54 and 1.55 Å (C–C–C 85°)", "C7": "1 H at 1.10 Å, 1 N at 1.48 Å and 2 C at 1.51 and 1.55 Å", "C10": "1 O at 1.24 Å, 1 N at 1.33 Å (O–C–N 125°) and 1 C at 1.51 Å", "C11": "2 C at 1.39 Å (122° apart) and 1 Br at 1.90 Å", "H1, H2, H3, H4, H5, H6, H7, H8, H10, H11 and H13": "1 C at 1.08 to 1.10 Å", "H9": "1 N at 1.01 Å, facing 1 N at 2.18 Å (N–H···N 112°)", "H12": "1 N at 1.03 Å, facing 1 O at 1.81 Å (N–H···O 162°)", "O": "1 C at 1.24 Å", "N1": "3 C (1 at 1.45 and 2 at 1.48 Å)", "N2": "2 H at 1.01 and 1.03 Å (120° apart) and 1 C at 1.33 Å", "Br": "1 C at 1.90 Å"}, "lowest_mixture_of_other_formulas": [{"formula": "C", "share_of_atoms": 0.357}, {"formula": "NH3·H2O", "space_group": "Pbca", "share_of_atoms": 0.25, "formation_energy_eV_per_atom": -0.675}, {"formula": "NH4Br", "space_group": "P-43m", "share_of_atoms": 0.214, "formation_energy_eV_per_atom": -0.6, "structure_is_from": "the Materials Project"}, {"formula": "CH4", "space_group": "I-43m", "share_of_atoms": 0.179, "formation_energy_eV_per_atom": -0.258, "structure_is_from": "the Materials Project"}], "energy_above_that_mixture_meV_per_atom": 234}, "measured": ["Measured at 113 K: a = 7.305 Å, b = 8.260 Å, c = 9.243 Å and β = 92.18° (Journal of Organic Chemistry, 2009; COD 4024777). The relaxed volume is 3.8% smaller. In the measured cell, the relaxed fractional coordinates put every atom but H within 0.06 Å of its measured place, and every H within 0.23 Å. A measured place of H is often rough, above all where it was found with X-rays, which hardly see H and put it too near the atom that it is bonded to."], "notes_on_the_results": {"notes": ["DFT reaches this structure both by itself and after a learned potential has taken the relaxation's first steps. No distortion of lower symmetry was looked for, except any that an order of spins or orbitals brings, so the crystal may be unstable against one.", "The strongest bonds, judged by their lengths, form separate C₁₁H₁₃ON₂Br groups, and the shortest contact between those is H–O at 1.81 Å. Between atoms other than H it is O–N at 2.80 Å.", "No moments survive from a start with parallel spins.", "The band gap is indirect, from Γ to a point near k = (0.38, 0.04, 0.46). The least direct gap lies at a point near k = (0.38, 0, 0.24). Here k is in the reciprocal axes of the conventional cell."]}, "run_times": {"relaxation_and_ground_state": ["The learned potential PET-MAD, first guess at the structure, which DFT may not use (56 atoms): 41 s on 4 vCPUs (AMD EPYC).", "r²SCAN+rVV10 single point, 2 runs (56 atoms, spin-polarised): 13 s (16 k-points) and 23 s (3×3×3 k-mesh) on 16 vCPUs (AMD EPYC).", "r²SCAN+rVV10 relaxation, 4 runs (56 atoms): from 14 s (24 k-points, 2 steps) to 56 s (3×3×3 k-mesh, 14 steps) on 16 vCPUs (AMD EPYC), summing to 2.1 min.", "r²SCAN+rVV10 single point with band energies, 3 runs (56 atoms, 24 k-points): from 13 s (bands at 10 k-points) to 40 s (bands at 57 k-points) on 16 vCPUs (AMD EPYC), summing to 86 s.", "Together these used 69 vCPU-minutes."]}}